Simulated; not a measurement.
{"formula": "BaAlF5", "space_group": "P2_1", "property": "Seebeck coefficient against doping and temperature", "of": {"carriers": "holes"}, "method": {"name": "Boltzmann equation at a constant relaxation time, on r²SCAN's bands with spin–orbit coupling", "program": "The DFT code and BoltzTraP2 26.3.1", "known_error": "In our only tests with gaps over 1 eV in r²SCAN, on three oxides and TiCoSb, whose gaps reach 2.2 eV, it fell short of all 14 measured coefficients, typically by a third. Our checks add no k-points between the lines that a note describes, so a value can occasionally be off by several times what they show, above all where many bands cross near an edge, as in a supercell."}, "notes": ["Each mass is that of one parabolic band with as many holes and the same conductivity or Seebeck coefficient.", "The values without an axis are for grains of all orientations side by side. In so low a symmetry the axes are the conductivity's principal ones, which are found anew at each doping and temperature.", "While one sign of carrier conducts, the coefficient depends on how the relaxation time changes with energy, and not on its length. The second set of values has scattering in proportion to the density of states, which in doped crystals missed measurements by more, nearly always falling short, and sometimes had the wrong sign.", "Doping only moves the Fermi level in the static crystal's bands, which is crude at 10²¹ per cm³. Phonon drag and polarons are left out, and whether the crystal can be so doped or so heated isn't calculated.", "The remaining notes are on the crystal's structure and ground state.", "A real form can lie above another if it is made at high pressure or temperature. DFT can also misrank two forms, as r²SCAN puts rutile above anatase, and hcp Co above bcc.", "The gap of a halide in r²SCAN is typically 25 to 35% too narrow, by our tests."], "caution": "Some of these results are doubtful; see the notes after them.", "values": {"net_doping_per_cm3": [1e+18, 1e+19, 1e+20, 1e+21], "seebeck_coefficient_microvolt_per_K": {"300 K": [783, 585, 387, 195], "600 K": [863, 665, 466, 271], "900 K": [916, 718, 520, 323]}, "seebeck_coefficient_with_scattering_by_density_of_states_microvolt_per_K": {"300 K": [741, 542, 345, 159], "600 K": [833, 635, 437, 243], "900 K": [893, 694, 496, 301]}, "seebeck_coefficient_by_axis_microvolt_per_K": {"best conducting": {"300 K": [778, 580, 382, 189], "600 K": [870, 671, 473, 279], "900 K": [931, 732, 534, 339]}, "second": {"300 K": [803, 604, 406, 213], "600 K": [843, 645, 446, 246], "900 K": [866, 667, 469, 269]}, "third": {"300 K": [782, 584, 387, 197], "600 K": [856, 658, 460, 263], "900 K": [892, 694, 496, 298]}}, "conductivity_over_relaxation_time_1e18_per_ohm_m_s": {"300 K": [0.002, 0.02, 0.19, 1.8], "600 K": [0.0013, 0.013, 0.13, 1.3], "900 K": [0.0011, 0.011, 0.11, 1.1]}, "conductivity_over_relaxation_time_by_axis_1e18_per_ohm_m_s": {"best conducting": {"300 K": [0.0042, 0.042, 0.41, 3.7], "600 K": [0.0028, 0.028, 0.28, 2.7], "900 K": [0.0024, 0.024, 0.24, 2.4]}, "second": {"300 K": [0.0012, 0.012, 0.12, 1.1], "600 K": [0.00081, 0.0081, 0.08, 0.77], "900 K": [0.00056, 0.0056, 0.056, 0.53]}, "third": {"300 K": [0.00056, 0.0056, 0.056, 0.5], "600 K": [0.00038, 0.0038, 0.038, 0.36], "900 K": [0.00029, 0.0029, 0.029, 0.28]}}, "fermi_level_below_the_valence_band_top_eV": {"300 K": [-0.18, -0.12, -0.06, 0.0], "600 K": [-0.42, -0.3, -0.18, -0.06], "900 K": [-0.67, -0.49, -0.32, -0.13]}, "conductivity_mass_in_electron_masses": {"300 K": [14, 14, 15, 16], "600 K": [21, 21, 21, 22], "900 K": [26, 26, 26, 26]}, "seebeck_mass_in_electron_masses": {"300 K": [9.4, 9.4, 9.4, 9.2], "600 K": [8.7, 8.7, 8.7, 8.7], "900 K": [8.8, 8.8, 8.8, 8.8]}, "highest_power_factor_over_relaxation_time_1e10_W_per_m_K2_s": {"300 K": 6.7, "600 K": 9.3, "900 K": 11}, "doping_at_that_power_factor_per_cm3": {"300 K": 1e+21, "600 K": 1e+21, "900 K": 1e+21}, "seebeck_coefficient_at_that_power_factor_microvolt_per_K": {"300 K": 195, "600 K": 271, "900 K": 323}, "gap_of_these_bands_eV": 8.48}, "structure": {"cell": {"a": 5.257, "b": 9.672, "c": 7.383, "beta": 91.17}, "sites": [["Ba", "2a", 0.0147, 0, 0.387], ["Ba", "2a", 0.4856, 0.3459, 0.1401], ["Al", "2a", 0.017, 0.6308, 0.0758], ["Al", "2a", 0.4745, 0.2356, 0.6311], ["F", "2a", 0.0128, 0.7593, 0.9019], ["F", "2a", 0.0475, 0.5141, 0.2585], ["F", "2a", 0.2, 0.2453, 0.7953], ["F", "2a", 0.2306, 0.5331, 0.9424], ["F", "2a", 0.2496, 0.0497, 0.0307], ["F", "2a", 0.2475, 0.252, 0.448], ["F", "2a", 0.2735, 0.7369, 0.5279], ["F", "2a", 0.2949, 0.7296, 0.1749], ["F", "2a", 0.4407, 0.0555, 0.6376], ["F", "2a", 0.4882, 0.4171, 0.6588]], "relaxed_in": "r²SCAN", "starting_structure": "a measured one from the Crystallography Open Database"}, "ground_state": {"method": "r²SCAN", "program": "dft", "energy_above_hull_meV_per_atom": 9, "magnetic_order": "none"}, "notes_on_the_results": {"notes": ["The holes are so heavy that they may hop rather than move in bands, which the calculation assumes.", "The bands have a gap of 8.48 eV, against a gap of 8.47 eV without spin–orbit coupling.", "Within 0.3 eV of their top, the valence bands have maxima at Γ (one valley), at the zone-boundary point k = (0, 0.5, 0) (one valley, 0.03 eV lower), at the zone-boundary point k = (0, 0, 0.5) (one valley, 0.08 eV lower), at the zone-boundary point k = (0, 0.5, 0.5) (one valley, 0.11 eV lower) and further off at other points. Here k is in the reciprocal axes of the conventional cell. Valleys with a barrier of under 15 meV between them count as one. Where two bands cross, the interpolation can make the crossing look like a valley.", "The sums count the calculated bands' states within 1.2 eV of the band edges, with BoltzTraP2's limit on the Fermi function's argument (fd._FD_XMAX) set to 60. For the second set, our script finds the mean squared velocity at each energy in bins of 0.005 meV, on up to eight randomly shifted k-meshes.", "BoltzTraP2 interpolated the bands from 382 k-points that symmetry leaves distinct, and misses further points near the edges by about 1 meV. The crystal's lattice planes lie up to 9.7 Å apart, so each k-point near a band edge was put on a line of 12 across the zone, at right angles to those planes. As a check, the sums were repeated with lines of half as many, and with a Fourier series that is smoother from one line to the next, each time with other random shifts. That changes the given tables of Seebeck coefficients and conductivities by 5% or less, with a coefficient's size taken as at least 86 μV/K and at most 500.", "The highest power factor is sought among the dopings of 10¹⁷ to 10²¹ per cm³ that give the coefficient the carriers' own sign, and leave the Fermi level within 0.5 eV of the gap. At 300, 600 and 900 K it is still rising at one of those limits.", "The remaining notes are on the crystal's structure and ground state.", "The crystal lies 9 meV per atom above another structure of this formula, a measured one (COD 1000129) in space group P2_12_12_1."]}, "run_times": {"this_property": ["r²SCAN+SOC single point with band energies, 3 runs (28 atoms, 24 k-points): from 53 s (bands at 38 k-points) to 77 s (bands at 70 k-points) on 16 vCPUs (AMD EPYC), summing to 3.1 min.", "r²SCAN+SOC single point with band energies, 2 runs (28 atoms, 24 k-points, bands at 132 k-points): 5.2 to 14 min each on 16 vCPUs (Intel Xeon).", "BoltzTraP2, band interpolation and Boltzmann transport, 3 runs (28 atoms, 62 bands): from 86 s to 1.9 min (both of those: 382 irreducible k-points) on 4 vCPUs, summing to 4.8 min.", "BoltzTraP2, band interpolation and search for valleys (28 atoms, 62 bands, 124 irreducible k-points): 4 s on 4 vCPUs (Intel Xeon).", "Together these used 6.3 vCPU-hours."]}}